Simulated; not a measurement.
{"formula": "V2Cr2Mn", "space_group": "Cmcm", "property": "orbital make-up of the electronic states", "method": {"name": "r²SCAN, with Löwdin's projections of the states", "program": "our DFT code", "known_error": "In our tests on 61 crystals, our DFT code and VASP agreed within 0.05 eV on a centre and 1 point on a share nine times in ten, but another choice of orbitals often changes a share by 10 to 60% of itself, and typically moves a centre by 0.1 eV, or by 0.3 for an early metal's d and 0.7 for a metal's p."}, "notes": ["Our DFT code projects the states on free atoms' orbitals, made orthogonal by Löwdin's method, and our own script averages over energy, so counts and shares are approximate.", "A shell's centre is the mean energy of the middle 80% of its filled states, over all its element's atoms, and its marks are the means around their 10% and 90% points. Its count includes its share of the bonds, so a formally empty shell has one too.", "Energies are from the Fermi level, and states are counted down to −12 eV, or −17 for V 3d and Cr 3d. A shell may have gaps between its marks, so its centre is a mean and needn't be a level. Weight in a distant band can pull a mark far out, and the centre too.", "Densities of states are of both spins, and are converged to about 5%, except beside narrow peaks and in dips. Those at the Fermi level are averaged over about 0.1 eV, so beside a steep edge they take in its tail.", "The rest of the states lies in shells that aren't named, such as most elements' outer s, or in no orbital, as between the atoms. Most metals' empty p shells aren't projected on, so their neighbours' counts and shares take in part of that weight.", "The remaining notes are on the crystal's structure and ground state.", "r²SCAN puts the magnetic metals Cr, Fe and Co too low in energy beside many of their compounds, so one that has been made can seem unstable, most of all where that element is among its competing phases.", "r²SCAN can give a metal moments that are too large, or that the real one lacks, and can choose the wrong order.", "r²SCAN's large moments on V made several metals' volumes over 5% too large in our tests."], "values": {"filled_shells": {"V 3d": {"electrons_per_atom": 3.9, "centre_eV": -1.66, "lower_mark_eV": -3.4, "upper_mark_eV": -0.4}, "Cr 3d": {"electrons_per_atom": 5.2, "centre_eV": -1.9, "lower_mark_eV": -3.5, "upper_mark_eV": -0.7}, "Mn 3d": {"electrons_per_atom": 5.8, "centre_eV": -2.47, "lower_mark_eV": -3.7, "upper_mark_eV": -0.9}}, "states_at_the_fermi_level_per_eV_per_atom": 0.5, "mean_states_per_eV_per_atom_in_ranges_from_the_fermi_level": {"−1.5 to 0 eV": 1.32, "−0.3 to 0 eV": 0.65, "0 to 0.3 eV": 0.41, "0 to 1.5 eV": 0.66}, "shares_at_the_fermi_level_percent": {"V 3d": 47, "Cr 3d": 21, "Mn 3d": 12, "the rest": 21}, "states_at_the_fermi_level_per_eV_per_atom_of_its_element": {"V 3d": 0.59, "Cr 3d": 0.26, "Mn 3d": 0.29}}, "structure": {"cell": {"a": 2.963, "b": 20.966, "c": 4.162}, "sites": [["V", "4c", 0, 0.0482, 0.25], ["V", "4c", 0, 0.851, 0.25], ["Cr", "4c", 0, 0.2507, 0.25], ["Cr", "4c", 0, 0.4493, 0.25], ["Mn", "4c", 0, 0.6502, 0.25]], "relaxed_in": "r²SCAN", "starting_structure": "a calculated one from the Alexandria database"}, "ground_state": {"method": "r²SCAN", "program": "our DFT code", "energy_above_hull_meV_per_atom": 24, "magnetic_order": "antiferromagnetic"}, "notes_on_the_results": {"notes": ["Within 1.5 eV of the Fermi level the density of states, per eV and atom and averaged over about 0.1 eV, is highest (1.65) at the lower end of that range. Within 1.5 eV of the Fermi level it is lowest (0.31) at +0.60 eV."]}, "run_times": {"this_property": ["Our DFT code, r²SCAN single point with density of states (20 atoms, 324 k-points, 1,408-point k-mesh for the density of states, spin-polarised): 2.5 min on 16 vCPUs (AMD EPYC)."]}}